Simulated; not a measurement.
{"formula": "Cu11V6O26", "space_group": "P-1", "property": "refractive index and optical absorption", "method": {"name": "r²SCAN by independent particles, moved to HSE06's gap, without excitons, local fields, phonons or spin–orbit coupling", "program": "dft", "known_error": "We have no test on magnets, and in our tests on 54 other crystals with direct gaps over 1.2 eV, it missed the refractive index measured below the gap by 3% on average."}, "notes": ["The onsets share the error of HSE06's gap. In our tests on nine magnetic oxides of copper, HSE06's gap was always wider than the measured one, by 1.4 eV on average.", "The remaining notes are on the crystal's structure and ground state.", "r²SCAN can choose the wrong magnetic order, or give one to a crystal that really has none."], "caution": "Some of these results are doubtful; see the notes after them.", "structure": {"cell": {"a": 8.044, "b": 8.132, "c": 8.206, "alpha": 106.15, "beta": 107.28, "gamma": 91.01}, "sites": [["Cu", "1a", 0, 0, 0], ["Cu", "2i", 0.1327, 0.7888, 0.2569], ["Cu", "2i", 0.1366, 0.3757, 0.1444], ["Cu", "2i", 0.279, 0.5796, 0.5094], ["Cu", "2i", 0.2796, 0.1625, 0.8571], ["Cu", "2i", 0.4962, 0.2951, 0.6623], ["V", "2i", 0.0775, 0.1908, 0.4385], ["V", "2i", 0.2671, 0.5882, 0.9362], ["V", "2i", 0.4328, 0.0946, 0.2456], ["O", "2i", 0.0249, 1.0039, 0.2494], ["O", "2i", 0.0901, 0.7869, 0.4778], ["O", "2i", 0.1109, 0.3685, 0.3704], ["O", "2i", 0.1142, 0.7271, 0.9933], ["O", "2i", 0.1809, 0.3799, 0.9272], ["O", "2i", 0.2405, 0.1223, 0.0731], ["O", "2i", 0.2603, 0.1851, 0.6112], ["O", "2i", 0.2685, 0.5963, 0.2789], ["O", "2i", 0.284, 0.5727, 0.7359], ["O", "2i", 0.3754, 0.946, 0.3247], ["O", "2i", 0.3924, 0.9595, 0.8196], ["O", "2i", 0.4683, 0.6657, 0.0886], ["O", "2i", 0.4901, 0.2898, 0.4233]], "relaxed_in": "r²SCAN", "starting_structure": "a measured one from the Crystallography Open Database"}, "values": {"refractive_index_at_long_wavelengths": 2.26, "electronic_permittivity": 5.11, "refractive_index_at_589_nm": 2.38, "refractive_index_at_589_nm_by_polarisation": {"at 32° from b": 2.3, "at 55° from c": 2.39, "at 37° from c": 2.45}, "birefringence_at_long_wavelengths": 0.144, "birefringence_at_589_nm": 0.151, "abbe_number": 12, "onset_of_direct_absorption_at_1_per_μm_eV": 3.21, "onset_above_band_gap_eV": 0.03, "onset_of_direct_absorption_at_10_per_μm_eV": 3.27, "direct_absorption_at_589_nm_per_μm": 0, "efficiency_of_an_ideal_solar_cell_0.5_μm_thick_by_direct_absorption_percent": 2.7}, "ground_state": {"method": "r²SCAN", "program": "dft", "energy_above_hull_meV_per_atom": 10, "magnetic_order": "antiferromagnetic"}, "notes_on_the_results": {"notes": ["Every transition is moved up by 2.09 eV, which makes the least direct gap 3.21 eV, as in HSE06. The band gap in HSE06 is 3.19 eV, and without phonons nothing is absorbed between the two.", "The transition across r²SCAN's least direct gap is weak: its Kane energy 2|p|²/m is 0.02 eV, as a mean over polarisations. That is summed over the 2 transitions within about 0.03 eV of the lowest. The first transition at that point whose mean Kane energy is 1 eV or more lies 2.62 eV higher. But absorption is strong just above that gap, so the transition across the least direct gap doesn't describe the edge.", "The polarisations' onsets lie close together: their spread, from where one reaches 1 per μm to where all do, is 0.02 eV.", "Up to 10 eV, the mean ε₂, smoothed, has peaks of 3.4 at 3.7 eV and 5.9 at 7.2 eV.", "Sunlight (AM1.5G) offers 1.1 mA/cm² above the band gap of 3.19 eV, of which a film 500 nm thick on a mirror, with no reflection at its front, absorbs 1.0. With only the radiative loss of a perfect absorber with that gap, a film's efficiency would be 2.7%. That is as uncertain as the absorption near the edge.", "The shift exceeds the gap that it corrects, so the strength of the absorption near the edge is uncertain. Where that absorption is strong, the index is uncertain too, even at long wavelengths. In a magnet one shift for all transitions is crude, and those within an ion's own shell, which colour many such crystals, are missing.", "The remaining notes are on the crystal's structure and ground state.", "In rougher runs, whose k-points may differ, another magnetic order has nearly the lowest one's energy, and a gap in r²SCAN that is about 0.3 eV narrower.", "Without a U, the gap in r²SCAN of a compound with moments on an open d shell can be several times too narrow."]}, "run_times": {"this_property": ["HSE06 single point with band energies (86 atoms, 4 k-points, bands at 3 k-points, spin-polarised): 16 min on 32 vCPUs (AMD EPYC).", "r²SCAN single point with independent-particle optics, 2 runs (86 atoms, 64 k-points, spin-polarised): 6.4 min (1 k-point for the optics, 165 empty bands) and 1.9 h (284 empty bands) on 32 vCPUs (AMD EPYC).", "Together these used 74 vCPU-hours."]}}